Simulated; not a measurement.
{"formula": "ScMg5Rh6", "space_group": "Cmmm", "property": "electric field gradients and quadrupole couplings", "method": {"name": "r²SCAN", "program": "dft", "known_error": "In our tests on 74 crystals, 83 quadrupole couplings of various elements lay typically 10% from the measured ones, and within 25% four times in five, though small ones can be far off."}, "notes": ["The gradients are for atoms at rest. Vzz is the tensor's principal value of largest size. A coupling is the size of eQVzz/h, for the isotope's tabulated quadrupole moment Q (Stone, IAEA, INDC(NDS)-0833, 2021). A site's number counts its element's sites in the structure's order."], "caution": "Some of these results are doubtful; see the notes after them.", "values": {"sites": {"Sc": {"Vzz_1e21_V_per_m2": 0.02}, "Mg1": {"Vzz_1e21_V_per_m2": 0.23, "asymmetry": 0.77, "isotope": "25Mg", "quadrupole_coupling_size_MHz": 1.12, "highest_NQR_line_MHz": 0.307}, "Mg2": {"Vzz_1e21_V_per_m2": 0.05, "asymmetry": 0.18, "isotope": "25Mg", "quadrupole_coupling_size_MHz": 0.236, "highest_NQR_line_MHz": 0.07}, "Mg3": {"Vzz_1e21_V_per_m2": 0.13, "asymmetry": 0.9, "isotope": "25Mg", "quadrupole_coupling_size_MHz": 0.609, "highest_NQR_line_MHz": 0.164}, "Rh1": {"Vzz_1e21_V_per_m2": -2.97, "asymmetry": 0.59}, "Rh2": {"Vzz_1e21_V_per_m2": 2.72, "asymmetry": 0.07}}}, "structure": {"cell": {"a": 4.397, "b": 13.169, "c": 6.225}, "sites": [["Sc", "2a", 0, 0, 0], ["Mg", "2d", 0, 0, 0.5], ["Mg", "4i", 0, 0.3313, 0], ["Mg", "4j", 0, 0.333, 0.5], ["Rh", "4l", 0, 0.5, 0.2519], ["Rh", "8n", 0, 0.1664, 0.2508]], "relaxed_in": "r²SCAN", "starting_structure": "a calculated one from the Alexandria database"}, "ground_state": {"method": "r²SCAN", "program": "dft", "energy_above_hull_meV_per_atom": 0, "magnetic_order": "none"}, "notes_on_the_results": {"notes": ["At Sc, a coarser mesh of k-points changes the gradient by 115%.", "At Mg1, Mg2, Mg3, Rh1 and Rh2, a coarser mesh of k-points may change the gradient by up to a quarter, or by 0.04 × 10²¹ V/m² where it is small.", "At Sc the asymmetry comes out as 0.19, with Vzz along a, and 45Sc's coupling and highest NQR line as 0.086 and 0.018 MHz. Only Vzz is given as a value, and it shows only that the gradient is near zero, since in a metal so small a one may be mostly the k-mesh's noise.", "Where the asymmetry is near 1, Vzz's sign and axis say little."]}, "run_times": {"this_property": ["r²SCAN single point with electric field gradients (12 atoms, 1,050 k-points): 15 s on 16 vCPUs (AMD EPYC).", "r²SCAN single point with electric field gradients (12 atoms, 480 k-points): 28 s on 4 vCPUs (AMD EPYC).", "Together these used 5.9 vCPU-minutes."]}}